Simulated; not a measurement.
{"formula": "KSnO(PO4)", "space_group": "Pna2_1", "property": "Bader charges", "method": {"name": "r²SCAN, with Bader's analysis of the density", "program": "our DFT code", "known_error": "In our tests on over 100 crystals, our DFT code's and VASP's mean charges of an element differed by 0.01 e in the median, and by about 0.3 e at most, in perchlorates, where our DFT code's match a calculation with all the electrons."}, "notes": ["Sites are numbered by element in the order of the structure's list, and are given only where an element's atoms differ by 0.05 e or more.", "A Bader charge is not an oxidation state: in a salt it's usually smaller, and in an alloy it also counts how the atoms share the space.", "Our own script averages the atoms' charges, and gives any maximum of the density on a bond between two like atoms of a non-metal or metalloid to those atoms.", "The values leave out spin–orbit coupling.", "The remaining notes are on the crystal's structure and ground state.", "The gap in r²SCAN is typically 20 to 30% too narrow, by our tests."], "structure": {"cell": {"a": 13.192, "b": 6.553, "c": 10.789}, "sites": [["K", "4a", 0.1099, 0.1955, 0], ["K", "4a", 0.1271, 0.7757, 0.2575], ["Sn", "4a", 0.1271, 0.4978, 0.5536], ["Sn", "4a", 0.2482, 0.7548, 0.8029], ["P", "4a", 0.0009, 0.6575, 0.8035], ["P", "4a", 0.1762, 0.0012, 0.5508], ["O", "4a", 0.0133, 0.4884, 0.4151], ["O", "4a", 0.0135, 0.5212, 0.6868], ["O", "4a", 0.0923, 0.206, 0.2823], ["O", "4a", 0.0924, 0.7971, 0.8254], ["O", "4a", 0.1059, 0.8164, 0.529], ["O", "4a", 0.1073, 0.1859, 0.5739], ["O", "4a", 0.2282, 0.4847, 0.4168], ["O", "4a", 0.2357, 0.5352, 0.6781], ["O", "4a", 0.245, 0.0276, 0.4364], ["O", "4a", 0.2495, 0.9685, 0.6598]], "relaxed_in": "r²SCAN", "starting_structure": "a calculated one from the Materials Project"}, "values": {"mean_charges_e": {"K": 0.89, "Sn": 2.66, "P": 3.88, "O": -1.49}, "charges_of_unlike_sites_e": {"O1": -1.53, "O2": -1.52, "O3": -1.54, "O4": -1.53, "O5": -1.54, "O6": -1.52, "O7": -1.31, "O8": -1.31, "O9": -1.53, "O10": -1.53}, "mean_basin_volumes_Å3": {"K": 20.2, "Sn": 9.8, "P": 2.8, "O": 16.0}}, "ground_state": {"method": "r²SCAN", "program": "our DFT code", "energy_above_hull_meV_per_atom": 0, "magnetic_order": "none"}, "notes_on_the_results": {"notes": ["The basins leave out 3% of the cell, where the density is under 0.001 electrons per bohr³."]}, "run_times": {"this_property": ["Our DFT code, r²SCAN single point with Bader charges (64 atoms, 54 k-points): 92 s on 16 vCPUs (AMD EPYC)."]}}